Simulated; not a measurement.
{"formula": "AgCdScBr6", "space_group": "P-31c", "property": "effective masses", "method": {"name": "r²SCAN+rVV10 without spin–orbit coupling or phonons, as the bare bands' conductivity masses, averaged over each edge's carriers at 300 K", "program": "The DFT code and BoltzTraP2 26.3.1", "known_error": "In our tests against HSE06 with spin–orbit coupling, r²SCAN's mean masses were 8% off for the electrons of 12 semiconductors and 13% off for the holes of nine, which were mostly too light."}, "notes": ["A carrier's mass is the harmonic mean over directions.", "The distance to the next band is the least at one k-point, among the states within 0.1 eV of the edge.", "Coordinates of k are in the reciprocal axes of the conventional cell.", "The remaining notes are on the crystal's structure and ground state.", "r²SCAN+rVV10 puts Cu's and Ag's filled d levels too high, so such a compound's gap is typically 1 to 2 eV too narrow, and can close."], "structure": {"cell": {"a": 6.82, "c": 12.528}, "sites": [["Ag", "2b", 0, 0, 0], ["Cd", "2c", "1/3", "2/3", 0.25], ["Sc", "2d", "2/3", "1/3", 0.25], ["Br", "12i", 0.0128, 0.3546, 0.6266]], "relaxed_in": "r²SCAN+rVV10", "starting_structure": "a calculated one from the Alexandria database"}, "values": {"electron_mass_mₑ": 2.2, "electron_masses_by_direction_mₑ": {"in the ab plane": 1.7, "along c": 5.2}, "electron_density_of_states_mass_mₑ": 3.0, "effective_density_of_conduction_states_at_300_K_per_cm3": 1.3e+20, "conduction_bottom_at": "Γ", "distance_to_the_next_conduction_band_eV": 0.0, "hole_mass_mₑ": 1.9, "hole_masses_by_direction_mₑ": {"in the ab plane": 2.1, "along c": 1.6}, "hole_density_of_states_mass_mₑ": 6.3, "effective_density_of_valence_states_at_300_K_per_cm3": 4e+20, "valence_top_at": "near k = (0.27, 0.24, 0.49)", "distance_to_the_next_valence_band_eV": 0.0}, "ground_state": {"method": "r²SCAN+rVV10", "program": "dft", "energy_above_hull_meV_per_atom": 29, "magnetic_order": "none"}, "run_times": {"this_property": ["r²SCAN+rVV10 single point with band energies, 5 runs (18 atoms, 32 k-points): from 11 s (bands at 24 k-points) to 53 s (bands at 320 k-points) on 16 vCPUs, summing to 2.4 min.", "r²SCAN+rVV10 single point with band energies, 2 runs (18 atoms, 32 k-points): 13 s (bands at 1 k-point) and 19 s (bands at 6 k-points) on 4 vCPUs (Intel Xeon).", "BoltzTraP2, band interpolation and Boltzmann transport (18 atoms, 11 bands, 394 irreducible k-points): 20 s on 4 vCPUs (Intel Xeon).", "Together these used 42 vCPU-minutes."]}}